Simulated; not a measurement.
{"formula": "Y2S3", "space_group": "Pnma", "property": "relaxed structure and formation energy", "method": {"name": "r²SCAN", "program": "dft", "known_error": "On compounds other than oxides and halides in our tests, it missed measured formation enthalpies by 0.06 eV per atom and volumes by 1.6% on average. Its competing phases and elements may have used one too. Put on one zero, their energies agreed within 0.13 meV per atom in nine of ten, but about one magnetic run in fifty ended in another state."}, "notes": ["A learned potential took the relaxation's first steps, and DFT finished it. No distortion of lower symmetry was looked for, except any that an order of spins or orbitals brings, so the crystal may be unstable against one.", "The hull is built from a list of measured and predicted phases of these elements, in the same method. Most of those were relaxed by a learned potential and then loosely by DFT, which in a few left the potential's cell as it was.", "In our tests the cohesive energies of 22 transition metals missed by 0.4 eV per atom on average, and a compound carries its elements' errors in proportion.", "A label such as Y1 counts that element's sites, in the structure's order.", "The formation energy is relative to hcp Y (ferromagnetic in r²SCAN, unlike the real metal; the moments lower that metal by about 40 meV per Y atom) and orthorhombic S₈.", "A real form can lie above another if it is made at high pressure or temperature. DFT can also misrank two forms, as r²SCAN puts rutile above anatase, and hcp Co above bcc."], "caution": "Some of these results are doubtful; see the notes after them.", "values": {"formation_energy_eV_per_atom": -2.392, "energy_above_hull_meV_per_atom": 17, "cohesive_energy_eV_per_atom": 5.81, "band_gap_eV": 0.99, "gap_is_direct": true, "least_direct_gap_eV": 0.99, "density_g_per_cm3": 4.2, "volume_Å3_per_atom": 21.65, "magnetic_order": "none", "dimensions_of_bonding": 3, "is_polar": false, "nearest_neighbours_Å": {"Y–S": 2.74}, "neighbours": {"Y1": "7 S at 2.74 to 2.81 Å", "Y2": "8 S (7 at 2.81 to 2.87 and 1 at 3.37 Å)", "S1": "5 Y (2 at 2.74, 1 at 2.80 and 2 at 2.87 Å)", "S2": "5 Y (1 at 2.80, 3 at 2.81 and 1 at 3.37 Å)", "S3": "5 Y (2 at 2.78 and 3 at 2.84 Å)"}, "shortest_distances_of_other_pairs_Å": {"Y–Y": 3.86}, "lowest_mixture_of_other_formulas": [{"formula": "Y15S22", "space_group": "C2/m", "share_of_atoms": 0.925, "formation_energy_eV_per_atom": -2.394, "structure_is_by_analogy": true}, {"formula": "YS2", "space_group": "C2/m", "share_of_atoms": 0.075, "formation_energy_eV_per_atom": -2.004, "structure_is_from": "OQMD"}], "energy_above_that_mixture_meV_per_atom": -27}, "measured": ["Measured on Y2S3 (monoclinic, P21/m): band gap 2.58 eV.", "Measured on Y2S3 (P21/m): cohesive energy 5.91 eV per atom (heats of formation).", "Measured on Y2S3 (δ, P21/m): density 3.87 g/cm³.", "Measured on Y2S3 (monoclinic, P21/m): density 3.87 g/cm³ (theoretical density).", "Measured on Y2S3 (P21/m): formation enthalpy -1180 kJ/mol, or -2.446 eV/atom (298 K).", "Measured on Y2S3 (P21/m): formation enthalpy -1180 kJ/mol (298 K).", "Measured on Y2S3 (P21/m): volume 23.57 Å³/atom (293 K, diffraction)."], "structure": {"cell": {"a": 10.638, "b": 3.872, "c": 10.512}, "sites": [["Y", "4c", 0.0099, 0.25, 0.1869], ["Y", "4c", 0.1916, 0.25, 0.5046], ["S", "4c", 0.1188, 0.25, 0.9445], ["S", "4c", 0.273, 0.25, 0.1949], ["S", "4c", 0.4535, 0.25, 0.8729]], "relaxed_in": "r²SCAN", "before_relaxation": {"source": "a calculated one from the Materials Project", "space_group": "Pnma", "cell": {"a": 10.632, "b": 3.869, "c": 10.506}, "sites": [["Y", "4c", 0.0096, 0.25, 0.1872], ["Y", "4c", 0.1918, 0.25, 0.5046], ["S", "4c", 0.1188, 0.25, 0.9449], ["S", "4c", 0.2727, 0.25, 0.1952], ["S", "4c", 0.4537, 0.25, 0.8731]]}}, "notes_on_the_results": {"notes": ["Through its 7 S, Y1 shares faces with 2 Y, edges with 8 Y, and corners with 6 Y. Through its 8 S, Y2 shares faces with 4 Y, edges with 6 Y, and corners with 8 Y.", "The crystal lies 17 meV per atom above another structure of this formula, one built by analogy with a form of Tm₂S₃, in space group Ia-3. That structure has a formation energy of −2.408 eV per atom and 25.7 Å³ per atom, and is listed with 40 atoms in its primitive cell. On its own mesh of k-points, that structure's gap is 2.6 eV in r²SCAN.", "Another structure of this formula, a measured one (COD 4030479) in space group P2_1/m, lies 7 meV per atom below the crystal.", "The relaxed crystal is itself among the listed phases, one from the Materials Project, and the Materials Project or the COD lists a sample in its space group.", "No moments survive from a start with parallel spins.", "The band gap is direct, at Γ.", "At its size, the gap in r²SCAN is typically 20 to 40% too narrow, by our tests, and can be under half the real one."]}, "run_times": {"relaxation_and_ground_state": ["r²SCAN single point, 3 runs (20 atoms): from 18 s (90 k-points) to 24 s (96 k-points) on 4 vCPUs (AMD EPYC), summing to 62 s.", "r²SCAN relaxation, 2 runs (20 atoms): 8 s (24 k-points, 4 steps) and 8 s (40 k-points, 2 steps) on 16 vCPUs (AMD EPYC).", "r²SCAN single point with band energies (20 atoms, 72 k-points, bands at 87 k-points): 13 s on 16 vCPUs (AMD EPYC).", "r²SCAN single point with band energies (20 atoms, 72 k-points, bands at 4 k-points): 19 s on 4 vCPUs (AMD EPYC).", "Together these used 13 vCPU-minutes."]}}